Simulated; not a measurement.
{"series": "A radical breaks one of a surface atom's bonds (the surface: diamond(100)-(2×1), with one F on each dimer atom; the site: 1; the bond: to *C (a back bond); the atom's end groups: F; the atom's bonds to the solid: 3; the atom that the radical attacks: the reacting one)", "what_changes": "the etchant", "about": "These values are gathered from the members' own records, and the series may have further members that aren't given here. A pair of members is compared in the methods that have both. The methods disagree on it if two put it in opposite orders, each by more than any stated margin, and it's otherwise too close to tell if one is within that margin. Signs are counted likewise. A percentage is null where the mean size is within the margin. Agreement between methods doesn't show that they're right.", "quantities": [{"quantity": "the adsorption energy, in eV", "methods_and_checks": [{"for": ["F"], "about": "Plane-wave PAW DFT on slabs in the DFT code, with no zero-point terms. A learned potential proposed the structures, r²SCAN+rVV10 converged them, and any other method is a single point on those. For five abstractions of H from silanes and germane by H or Br atoms in the gas, whose measured activation energies are 0.03 to 0.22 eV, r²SCAN+rVV10 and HSE06-D3(BJ) gave no barrier, and CCSD(T) on r²SCAN+rVV10's paths was 67% too low, so all missed our mark. The highest step of one atom's removal didn't predict the measured activation energies of eight whole etches of Si and SiO₂, and missed our mark. Three of those, all by halogens or their atoms, had a stage for which no path to a stable product was found, and the other five were off by 0.8 eV on average (about 80%). RPBE has no dispersion term, so can put a state that dispersion binds, as it does a large adsorbed molecule, far too high. The methods' agreement is therefore also counted without it. A value “on a cluster” is a hybrid's on the slab, corrected to the named method on a cluster that is cut from it, and so isn't independent of that hybrid's."}, {"for": ["H"], "about": "Plane-wave PAW DFT on slabs in the DFT code, with no zero-point terms. A learned potential proposed the structures, r²SCAN+rVV10 converged them, and any other method is a single point on those. For five abstractions of H from silanes and germane by H or Br atoms in the gas, whose measured activation energies are 0.03 to 0.22 eV, r²SCAN+rVV10 and HSE06-D3(BJ) gave no barrier, and CCSD(T) on r²SCAN+rVV10's paths was 67% too low, so all missed our mark. The highest step of one atom's removal didn't predict the measured activation energies of eight whole etches of Si and SiO₂, and missed our mark. Three of those, all by halogens or their atoms, had a stage for which no path to a stable product was found, and the other five were off by 0.8 eV on average (about 80%). RPBE has no dispersion term, so can put a state that dispersion binds, as it does a large adsorbed molecule, far too high. The methods' agreement is therefore also counted without it."}], "members": [{"member": "F", "note": "Its own record lists a doubt. A search for the etchant's first reaction there has a record of its own.", "r²SCAN+rVV10": -0.11, "HSE06-D3(BJ)": -0.02, "rev-vdW-DF2": -0.16, "RPBE": -0.02, "ωB97M-V on a cluster": -0.01}, {"member": "H", "note": "Its own record lists a doubt. A search for the etchant's first reaction there has a record of its own.", "r²SCAN+rVV10": -0.04, "HSE06-D3(BJ)": -0.02, "rev-vdW-DF2": -0.04, "RPBE": 0.03, "ωB97M-V": 0.01}], "agreement": {"margin": 0.03, "all methods but RPBE and ωB97M-V on a cluster": {"on_each_member's_sign": {"agree": 0, "disagree": 0, "too_close_to_tell": 2}, "on_each_pair's_order": {"agree": 0, "disagree": 0, "too_close_to_tell": 1}}, "all methods": {"on_each_member's_sign": {"agree": 0, "disagree": 0, "too_close_to_tell": 2}, "on_each_pair's_order": {"agree": 0, "disagree": 0, "too_close_to_tell": 1}}, "HSE06-D3(BJ) against r²SCAN+rVV10": {"on_each_member's_sign": {"agree": 0, "disagree": 0, "too_close_to_tell": 2}, "on_each_pair's_order": {"agree": 0, "disagree": 0, "too_close_to_tell": 1}, "mean_difference": 0.055, "mean_absolute_difference_as_percent_of_the_mean_size": 73.3, "mean_absolute_difference_in_changes_between_members_as_percent_of_their_mean_size": 100.0}, "rev-vdW-DF2 against r²SCAN+rVV10": {"on_each_member's_sign": {"agree": 2, "disagree": 0}, "on_each_pair's_order": {"agree": 1, "disagree": 0}, "mean_difference": -0.025, "mean_absolute_difference_as_percent_of_the_mean_size": 33.3, "mean_absolute_difference_in_changes_between_members_as_percent_of_their_mean_size": 71.4}, "RPBE against r²SCAN+rVV10": {"on_each_member's_sign": {"agree": 0, "disagree": 0, "too_close_to_tell": 2}, "on_each_pair's_order": {"agree": 1, "disagree": 0}, "mean_difference": 0.08, "mean_absolute_difference_as_percent_of_the_mean_size": 106.7, "mean_absolute_difference_in_changes_between_members_as_percent_of_their_mean_size": 28.6}}}, {"quantity": "the reaction energy, in eV", "methods_and_checks": [{"for": ["F"], "about": "Plane-wave PAW DFT on slabs in the DFT code, with no zero-point terms. A learned potential proposed the structures, r²SCAN+rVV10 converged them, and any other method is a single point on those. For five abstractions of H from silanes and germane by H or Br atoms in the gas, whose measured activation energies are 0.03 to 0.22 eV, r²SCAN+rVV10 and HSE06-D3(BJ) gave no barrier, and CCSD(T) on r²SCAN+rVV10's paths was 67% too low, so all missed our mark. The highest step of one atom's removal didn't predict the measured activation energies of eight whole etches of Si and SiO₂, and missed our mark. Three of those, all by halogens or their atoms, had a stage for which no path to a stable product was found, and the other five were off by 0.8 eV on average (about 80%). RPBE has no dispersion term, so can put a state that dispersion binds, as it does a large adsorbed molecule, far too high. The methods' agreement is therefore also counted without it. A value “on a cluster” is a hybrid's on the slab, corrected to the named method on a cluster that is cut from it, and so isn't independent of that hybrid's."}, {"for": ["H"], "about": "Plane-wave PAW DFT on slabs in the DFT code, with no zero-point terms. A learned potential proposed the structures, r²SCAN+rVV10 converged them, and any other method is a single point on those. For five abstractions of H from silanes and germane by H or Br atoms in the gas, whose measured activation energies are 0.03 to 0.22 eV, r²SCAN+rVV10 and HSE06-D3(BJ) gave no barrier, and CCSD(T) on r²SCAN+rVV10's paths was 67% too low, so all missed our mark. The highest step of one atom's removal didn't predict the measured activation energies of eight whole etches of Si and SiO₂, and missed our mark. Three of those, all by halogens or their atoms, had a stage for which no path to a stable product was found, and the other five were off by 0.8 eV on average (about 80%). RPBE has no dispersion term, so can put a state that dispersion binds, as it does a large adsorbed molecule, far too high. The methods' agreement is therefore also counted without it."}], "members": [{"member": "F", "note": "Its own record lists a doubt. A search for the etchant's first reaction there has a record of its own.", "r²SCAN+rVV10": 1.49, "HSE06-D3(BJ)": 1.97, "rev-vdW-DF2": 1.55, "RPBE": 2.4, "ωB97M-V on a cluster": 2.01}, {"member": "H", "note": "Its own record lists a doubt. A search for the etchant's first reaction there has a record of its own. It's to the lowest product found. The first search's product gives +1.19 eV in r²SCAN+rVV10.", "r²SCAN+rVV10": 0.97, "HSE06-D3(BJ)": 1.25, "rev-vdW-DF2": 1.06, "RPBE": 1.39, "ωB97M-V": 1.26}], "agreement": {"margin": 0.03, "all methods but RPBE and ωB97M-V on a cluster": {"on_each_member's_sign": {"agree": 2, "disagree": 0}, "on_each_pair's_order": {"agree": 1, "disagree": 0}}, "all methods": {"on_each_member's_sign": {"agree": 2, "disagree": 0}, "on_each_pair's_order": {"agree": 1, "disagree": 0}}, "HSE06-D3(BJ) against r²SCAN+rVV10": {"on_each_member's_sign": {"agree": 2, "disagree": 0}, "on_each_pair's_order": {"agree": 1, "disagree": 0}, "mean_difference": 0.38, "mean_absolute_difference_as_percent_of_the_mean_size": 30.9, "mean_absolute_difference_in_changes_between_members_as_percent_of_their_mean_size": 38.5}, "rev-vdW-DF2 against r²SCAN+rVV10": {"on_each_member's_sign": {"agree": 2, "disagree": 0}, "on_each_pair's_order": {"agree": 1, "disagree": 0}, "mean_difference": 0.075, "mean_absolute_difference_as_percent_of_the_mean_size": 6.1, "mean_absolute_difference_in_changes_between_members_as_percent_of_their_mean_size": 5.8}, "RPBE against r²SCAN+rVV10": {"on_each_member's_sign": {"agree": 2, "disagree": 0}, "on_each_pair's_order": {"agree": 1, "disagree": 0}, "mean_difference": 0.665, "mean_absolute_difference_as_percent_of_the_mean_size": 54.1, "mean_absolute_difference_in_changes_between_members_as_percent_of_their_mean_size": 94.2}}}]}